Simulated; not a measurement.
{"formula": "C6H15NO8", "space_group": "P2_1", "property": "Seebeck coefficient against doping and temperature", "of": {"carriers": "electrons"}, "method": {"name": "Boltzmann equation at a constant relaxation time, on r²SCAN's bands with spin–orbit coupling and without rVV10", "program": "The DFT code and BoltzTraP2 26.3.1", "known_error": "In our only tests with gaps over 1 eV in r²SCAN, on three oxides and TiCoSb, whose gaps reach 2.2 eV, it fell short of all 14 measured coefficients, typically by a third. Our checks add no k-points between the lines that a note describes, so a value can occasionally be off by several times what they show, above all where many bands cross near an edge, as in a supercell."}, "notes": ["Each mass is that of one parabolic band with as many electrons and the same conductivity or Seebeck coefficient.", "While one sign of carrier conducts, the coefficient depends on how the relaxation time changes with energy, and not on its length. The second set of values has scattering in proportion to the density of states, which in doped crystals missed measurements by more, nearly always falling short, and sometimes had the wrong sign.", "The highest power factor is sought among the dopings of 10¹⁷ to 10²¹ per cm³ that give the coefficient the carriers' own sign, and leave the Fermi level within 0.5 eV of the gap.", "Doping only moves the Fermi level in the static crystal's bands, which is crude at 10²¹ per cm³. Phonon drag and polarons are left out, and whether the crystal can be so doped or so heated isn't calculated.", "The remaining notes are on the crystal's structure and ground state.", "The gap in r²SCAN+rVV10 is typically 20 to 30% too narrow, by our tests."], "caution": "Some of these results are doubtful; see the notes after them.", "structure": {"cell": {"a": 7.382, "b": 7.473, "c": 8.617, "beta": 92.51}, "sites": [["C", "2a", 0.1552, 0, 0.3379], ["C", "2a", 0.2048, 0.1892, 0.2868], ["C", "2a", 0.2917, 0.71, 0.4223], ["C", "2a", 0.2959, 0.6433, 0.9377], ["C", "2a", 0.334, 0.9024, 0.3793], ["C", "2a", 0.3259, 0.8352, 0.8891], ["H", "2a", 0.0552, 0.3545, 0.7391], ["H", "2a", 0.0133, 0.6359, 0.9548], ["H", "2a", 0.0755, 0.0111, 0.4417], ["H", "2a", 0.1252, 0.7165, 0.1127], ["H", "2a", 0.1277, 0.4953, 0.0768], ["H", "2a", 0.1889, 0.8223, 0.6884], ["H", "2a", 0.2457, 0.2467, 0.582], ["H", "2a", 0.2243, 0.116, 0.7263], ["H", "2a", 0.2849, 0.5557, 0.837], ["H", "2a", 0.3145, 0.4579, 0.3576], ["H", "2a", 0.3257, 0.9233, 0.9901], ["H", "2a", 0.3964, 0.9658, 0.4838], ["H", "2a", 0.4107, 0.6004, 0.0122], ["H", "2a", 0.4601, 0.8414, 0.8395], ["H", "2a", 0.4488, 0.3438, 0.7339], ["O", "2a", 0.0552, 0.9098, 0.2187], ["O", "2a", 0.1746, 0.2408, 0.1516], ["O", "2a", 0.189, 0.9002, 0.7809], ["O", "2a", 0.2081, 0.6739, 0.539], ["O", "2a", 0.2355, 0.2433, 0.6962], ["O", "2a", 0.2807, 0.283, 0.3958], ["O", "2a", 0.3485, 0.5922, 0.3251], ["O", "2a", 0.442, 0.9179, 0.2506], ["N", "2a", 0.1291, 0.6203, 0.0266]], "relaxed_in": "r²SCAN+rVV10", "starting_structure": "a measured one from the Crystallography Open Database"}, "values": {"net_doping_per_cm3": [1e+18, 1e+19, 1e+20, 1e+21], "seebeck_coefficient_microvolt_per_K": {"300 K": [-718, -520, -321, -121], "600 K": [-752, -553, -354, -149], "900 K": [-763, -564, -365, -158]}, "seebeck_coefficient_with_scattering_by_density_of_states_microvolt_per_K": {"300 K": [-711, -512, -314, -109], "600 K": [-739, -540, -341, -132], "900 K": [-750, -552, -353, -144]}, "seebeck_coefficient_by_axis_microvolt_per_K": {"best conducting": {"300 K": [-724, -526, -327, -125], "600 K": [-755, -556, -357, -151], "900 K": [-764, -566, -366, -159]}, "second": {"300 K": [-677, -478, -279, -81], "600 K": [-727, -528, -330, -128], "900 K": [-747, -548, -349, -144]}, "third": {"300 K": [-670, -471, -273, -86], "600 K": [-728, -530, -331, -131], "900 K": [-749, -550, -351, -146]}}, "conductivity_over_relaxation_time_1e18_per_ohm_m_s": {"300 K": [0.0036, 0.036, 0.35, 3.1], "600 K": [0.0024, 0.024, 0.24, 2.1], "900 K": [0.0017, 0.017, 0.17, 1.4]}, "conductivity_over_relaxation_time_by_axis_1e18_per_ohm_m_s": {"best conducting": {"300 K": [0.0094, 0.094, 0.93, 8.5], "600 K": [0.0065, 0.065, 0.64, 5.6], "900 K": [0.0046, 0.046, 0.45, 4.0]}, "second": {"300 K": [0.0011, 0.011, 0.11, 0.71], "600 K": [0.00057, 0.0057, 0.056, 0.44], "900 K": [0.00036, 0.0036, 0.036, 0.29]}, "third": {"300 K": [0.00026, 0.0025, 0.024, 0.15], "600 K": [0.00013, 0.0013, 0.012, 0.098], "900 K": [8.2e-05, 0.00082, 0.008, 0.067]}}, "fermi_level_above_the_conduction_band_bottom_eV": {"300 K": [-0.17, -0.11, -0.05, 0.03], "600 K": [-0.38, -0.26, -0.14, -0.01], "900 K": [-0.6, -0.42, -0.24, -0.05]}, "conductivity_mass_in_electron_masses": {"300 K": [7.9, 7.9, 8.0, 9.1], "600 K": [12, 12, 12, 14], "900 K": [17, 17, 17, 19]}, "seebeck_mass_in_electron_masses": {"300 K": [5.7, 5.7, 5.6, 4.5], "600 K": [3.7, 3.7, 3.6, 3.0], "900 K": [2.7, 2.7, 2.6, 2.2]}, "highest_power_factor_over_relaxation_time_1e10_W_per_m_K2_s": {"300 K": 5.5, "600 K": 5.1, "900 K": 3.9}, "doping_at_that_power_factor_per_cm3": {"300 K": 5e+20, "600 K": 6e+20, "900 K": 6e+20}, "seebeck_coefficient_at_that_power_factor_microvolt_per_K": {"300 K": -188, "600 K": -202, "900 K": -201}, "gap_of_these_bands_eV": 5.05}, "ground_state": {"method": "r²SCAN+rVV10", "program": "dft", "energy_above_hull_meV_per_atom": 132, "magnetic_order": "none"}, "notes_on_the_results": {"notes": ["The electrons are so heavy that they may hop rather than move in bands, which the calculation assumes.", "The bands have a gap of 5.05 eV, against a gap of 5.06 eV without spin–orbit coupling.", "Within 0.3 eV of their bottom, the conduction bands have minima at the zone-boundary point k = (0, 0, 0.5) (one valley) and at the zone-boundary point k = (0.5, 0, −0.5) (one valley, 0.08 eV higher). Here k is in the reciprocal axes of the conventional cell. Valleys with a barrier of under 15 meV between them count as one. Where two bands cross, the interpolation can make the crossing look like a valley.", "The sums count the calculated bands' states within 1.2 eV of the band edges, with BoltzTraP2's limit on the Fermi function's argument (fd._FD_XMAX) set to 60. For the second set, our script finds the mean squared velocity at each energy in bins of 0.005 meV, on up to eight randomly shifted k-meshes.", "BoltzTraP2 interpolated the bands from 155 k-points that symmetry leaves distinct, and misses further points near the edges by about 1 meV. The crystal's lattice planes lie up to 8.6 Å apart, so each k-point near a band edge was put on a line of 12 across the zone, at right angles to those planes. As a check, the sums were repeated with lines of half as many, and with a Fourier series that is smoother from one line to the next, each time with other random shifts. That changes the given tables of Seebeck coefficients and conductivities by 1% or less, with a coefficient's size taken as at least 86 μV/K and at most 500.", "The values without an axis are for grains of all orientations side by side. In so low a symmetry the axes are the conductivity's principal ones, which are found anew at each doping and temperature. It can conduct under 5% as well along the third as it does at best, so the coefficient there is of little use.", "The remaining notes are on the crystal's structure and ground state.", "Its volume ends 5% smaller than in the measured structure from which it began. The calculation leaves out thermal and zero-point expansion."]}, "run_times": {"this_property": ["r²SCAN single point, 2 runs (60 atoms): 10 s (3×3×3 k-mesh) and 25 s (90 k-points) on 16 vCPUs (AMD EPYC).", "r²SCAN single point with band energies, 2 runs (60 atoms, 3×3×3 k-mesh): 21 s (bands at 33 k-points) and 33 s (bands at 71 k-points) on 16 vCPUs (AMD EPYC).", "r²SCAN+SOC single point with band energies, 2 runs (60 atoms, 3×3×3 k-mesh): 69 s (bands at 32 k-points) and 91 s (bands at 45 k-points) on 16 vCPUs (Intel Xeon).", "r²SCAN+SOC single point with band energies (60 atoms, 3×3×3 k-mesh, bands at 124 k-points): 5.0 min on 16 vCPUs (Intel Xeon).", "BoltzTraP2, band interpolation and Boltzmann transport, 3 runs (60 atoms, 32 bands): from 26 s (79 irreducible k-points) to 49 s (155 irreducible k-points) on 4 vCPUs, summing to 1.7 min.", "BoltzTraP2, band interpolation and search for valleys (60 atoms, 32 bands, 37 irreducible k-points): 2 s on 4 vCPUs (AMD EPYC).", "Together these used 2.5 vCPU-hours."]}}